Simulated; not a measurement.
{"series": "on several surfaces: first AlMe₂Cl monomer binds at X–H and loses Me as CH₄; and in this step an H atom takes the grafted group's Cl, as HCl", "what_changes": "the surface", "about": "These values are gathered from the members' own records, and the series may have further members that aren't given here. A pair of members is compared in the methods that have both. The methods disagree on it if two put it in opposite orders, each by more than any stated margin, and it's otherwise too close to tell if one is within that margin. Signs are counted likewise. A percentage is null where the mean size is within the margin. Agreement between methods doesn't show that they're right.", "quantities": [{"quantity": "the adsorption energy, in eV", "methods_and_checks": ["Plane-wave PAW DFT on slabs in VASP 6.6.1, with no zero-point terms. A learned potential proposed the structures, r²SCAN+rVV10 converged them, and any other method is a single point on those. This sort of step hasn't been checked against measurements. Where 17 of our saddles' energies from the gas were set against experiments, mostly for small molecules on silicon and metals, r²SCAN+rVV10 was off by 0.38 eV on average (70% of their mean size), and too low in 16. On the same structures the error was 0.30 eV (55%) in rev-vdW-DF2, 0.28 eV (51%) in RPBE. These checks, and any counts of repeated searches, are from calculations in our DFT code, another code. On our DFT code's structures for 81 cases, VASP's barriers and energies differed from that code's by a mean 0.016 eV in r²SCAN+rVV10 (1.4% of their mean size), by 0.009 eV or less in HSE06-D3(BJ) and RPBE (under 1%), and by 0.031 eV in rev-vdW-DF2 (3%). In the 38 quickest of 64 cases that were repeated whole, r²SCAN+rVV10's values differed by a median 0.013 eV (1%). But three of those searches ended with another path or site, and had values up to fourfold, or 1.5 eV, apart. RPBE has no dispersion term, so can put a state that dispersion binds, as it does a large adsorbed molecule, far too high. The methods' agreement is therefore also counted without it."], "members": [{"member": "AlN(10-10), with one NH₂ on each top Al and one H on each top N", "note": "Its own record lists a doubt.", "r²SCAN+rVV10": 0.02, "HSE06-D3(BJ)": 0.03, "rev-vdW-DF2": 0.03, "RPBE": 0.0}, {"member": "α-cristobalite SiO₂(101) with 4.9 single silanols per nm²", "note": "Its radical was aimed by rule, with no wider search.", "r²SCAN+rVV10": -0.09, "HSE06-D3(BJ)": -0.04, "rev-vdW-DF2": -0.08, "RPBE": 0.08}], "agreement": {"margin": 0.03, "all methods but RPBE": {"on_each_member's_sign": {"agree": 1, "disagree": 0, "too_close_to_tell": 1}, "on_each_pair's_order": {"agree": 1, "disagree": 0}}, "all methods": {"on_each_member's_sign": {"agree": 0, "disagree": 1, "too_close_to_tell": 1}, "on_each_pair's_order": {"agree": 0, "disagree": 1}}, "HSE06-D3(BJ) against r²SCAN+rVV10": {"on_each_member's_sign": {"agree": 1, "disagree": 0, "too_close_to_tell": 1}, "on_each_pair's_order": {"agree": 1, "disagree": 0}, "mean_difference": 0.03, "mean_absolute_difference_as_percent_of_the_mean_size": 54.5, "mean_absolute_difference_in_changes_between_members_as_percent_of_their_mean_size": 36.4}, "rev-vdW-DF2 against r²SCAN+rVV10": {"on_each_member's_sign": {"agree": 1, "disagree": 0, "too_close_to_tell": 1}, "on_each_pair's_order": {"agree": 1, "disagree": 0}, "mean_difference": 0.01, "mean_absolute_difference_as_percent_of_the_mean_size": 18.2, "mean_absolute_difference_in_changes_between_members_as_percent_of_their_mean_size": 0.0}, "RPBE against r²SCAN+rVV10": {"on_each_member's_sign": {"agree": 0, "disagree": 1, "too_close_to_tell": 1}, "on_each_pair's_order": {"agree": 0, "disagree": 1}, "mean_difference": 0.075, "mean_absolute_difference_as_percent_of_the_mean_size": 172.7, "mean_absolute_difference_in_changes_between_members_as_percent_of_their_mean_size": 172.7}}}, {"quantity": "the reaction energy, in eV", "methods_and_checks": ["Plane-wave PAW DFT on slabs in VASP 6.6.1, with no zero-point terms. A learned potential proposed the structures, r²SCAN+rVV10 converged them, and any other method is a single point on those. This sort of step hasn't been checked against measurements. Where 17 of our saddles' energies from the gas were set against experiments, mostly for small molecules on silicon and metals, r²SCAN+rVV10 was off by 0.38 eV on average (70% of their mean size), and too low in 16. On the same structures the error was 0.30 eV (55%) in rev-vdW-DF2, 0.28 eV (51%) in RPBE. These checks, and any counts of repeated searches, are from calculations in our DFT code, another code. On our DFT code's structures for 81 cases, VASP's barriers and energies differed from that code's by a mean 0.016 eV in r²SCAN+rVV10 (1.4% of their mean size), by 0.009 eV or less in HSE06-D3(BJ) and RPBE (under 1%), and by 0.031 eV in rev-vdW-DF2 (3%). In the 38 quickest of 64 cases that were repeated whole, r²SCAN+rVV10's values differed by a median 0.013 eV (1%). But three of those searches ended with another path or site, and had values up to fourfold, or 1.5 eV, apart. RPBE has no dispersion term, so can put a state that dispersion binds, as it does a large adsorbed molecule, far too high. The methods' agreement is therefore also counted without it."], "members": [{"member": "AlN(10-10), with one NH₂ on each top Al and one H on each top N", "note": "Its own record lists a doubt.", "r²SCAN+rVV10": 1.0, "HSE06-D3(BJ)": 1.06, "rev-vdW-DF2": 0.75, "RPBE": 0.39}, {"member": "α-cristobalite SiO₂(101) with 4.9 single silanols per nm²", "note": "Its radical was aimed by rule, with no wider search.", "r²SCAN+rVV10": 1.03, "HSE06-D3(BJ)": 1.04, "rev-vdW-DF2": 0.79, "RPBE": 0.53}], "agreement": {"margin": 0.03, "all methods but RPBE": {"on_each_member's_sign": {"agree": 2, "disagree": 0}, "on_each_pair's_order": {"agree": 0, "disagree": 0, "too_close_to_tell": 1}}, "all methods": {"on_each_member's_sign": {"agree": 2, "disagree": 0}, "on_each_pair's_order": {"agree": 0, "disagree": 0, "too_close_to_tell": 1}}, "HSE06-D3(BJ) against r²SCAN+rVV10": {"on_each_member's_sign": {"agree": 2, "disagree": 0}, "on_each_pair's_order": {"agree": 0, "disagree": 0, "too_close_to_tell": 1}, "mean_difference": 0.035, "mean_absolute_difference_as_percent_of_the_mean_size": 3.4, "mean_absolute_difference_in_changes_between_members_as_percent_of_their_mean_size": 166.7}, "rev-vdW-DF2 against r²SCAN+rVV10": {"on_each_member's_sign": {"agree": 2, "disagree": 0}, "on_each_pair's_order": {"agree": 0, "disagree": 0, "too_close_to_tell": 1}, "mean_difference": -0.245, "mean_absolute_difference_as_percent_of_the_mean_size": 24.1, "mean_absolute_difference_in_changes_between_members_as_percent_of_their_mean_size": 33.3}, "RPBE against r²SCAN+rVV10": {"on_each_member's_sign": {"agree": 2, "disagree": 0}, "on_each_pair's_order": {"agree": 0, "disagree": 0, "too_close_to_tell": 1}, "mean_difference": -0.555, "mean_absolute_difference_as_percent_of_the_mean_size": 54.7, "mean_absolute_difference_in_changes_between_members_as_percent_of_their_mean_size": 366.7}}}]}